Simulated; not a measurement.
{"formula": "Ti3VN4", "space_group": "Pm-3m", "property": "core-level shift in X-ray photoemission", "of": {"line": "N 1s", "reference": "TiN, in space group 225"}, "method": {"name": "r²SCAN without spin–orbit coupling, with a core electron lifted to the Fermi level on one atom in a supercell of 64 atoms, and the valence electrons relaxed (ΔSCF). Our own script subtracts the reference crystal's result", "program": "VASP 6.6.1", "known_error": "Our only tests on magnets were ten lines of Fe, Co, Ni, NiO, Co₃Sn₂S₂, CuBi₂O₄ and VN (to which r²SCAN gives moments), of which divalent Cu's lay 1.5 eV below the measured one, and the others from 0.7 below to 0.4 above, while in ionic oxides without moments most lines were about 1 eV too high."}, "notes": ["The spins were started in the crystal's antiferromagnetic order. The reference, TiN, is calculated with no moments allowed, so any shift includes what the moments themselves do.", "The sites of N are numbered as the structure lists them, and a value without a site is the mean over its atoms.", "A positive shift is a higher binding energy than the reference's. The initial-state part is from the level's depth in the ground state, and the screening part is positive where the hole is screened less well than in the reference. Satellites, vibrations and surfaces are left out.", "The level's depth is from the crystal's own cell, and the screening part from two runs of the supercell with the same settings, with the hole and without. There the hole's atom is a species of its own, and the others may have softer PAW files.", "The reference was calculated at its measured structure.", "The remaining notes are on the crystal's structure and ground state.", "r²SCAN can give a metal moments that are too large, or that the real one lacks, and can choose the wrong order."], "values": {"binding_energy_from_the_fermi_level_eV": 397.1, "binding_energy_shift_eV": -0.07, "initial_state_part_eV": -0.09, "screening_part_eV": 0.02, "binding_energy_from_the_fermi_level_by_site_eV": {"N1": 397.21, "N2": 397.06}, "binding_energy_shift_by_site_eV": {"N1": 0.04, "N2": -0.11}, "initial_state_part_by_site_eV": {"N1": 0.03, "N2": -0.13}, "screening_part_by_site_eV": {"N1": 0.01, "N2": 0.02}, "counted_from": "the Fermi level", "reference_counted_from": "the Fermi level"}, "structure": {"cell": {"a": 4.22}, "sites": [["Ti", "3c", 0, 0.5, 0.5], ["V", "1a", 0, 0, 0], ["N", "1b", 0.5, 0.5, 0.5], ["N", "3d", 0.5, 0, 0]], "relaxed_in": "r²SCAN", "starting_structure": "an ordered model of a disordered alloy, made by putting other elements into a structure from the Materials Project or the Crystallography Open Database and relaxing it with the learned potential PET-OMat"}, "ground_state": {"method": "r²SCAN", "program": "our DFT code", "energy_above_hull_meV_per_atom": 1, "magnetic_order": "antiferromagnetic"}, "run_times": {"this_property": ["VASP, r²SCAN ground state with its core levels, 2 runs: 46 s (2 atoms, 22×22×22 k-mesh) and 6.5 min (16 atoms, 9×9×9 k-mesh, spin-polarised) on 16 vCPUs.", "VASP, r²SCAN ΔSCF core-level binding energy from a ground state and a core-hole run, 3 runs: from 6.1 min (54 atoms, 4×4×4 k-mesh) to 19 min (64 atoms, 54 k-points, spin-polarised) on 16 vCPUs (AMD EPYC), summing to 43 min.", "Together these used 13 vCPU-hours.", "Its runs, timed or not, include those on its reference."]}}